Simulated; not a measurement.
{"formula": "Y2ScIrGa3Ge2", "space_group": "Amm2", "property": "relaxed structure and formation energy", "method": {"name": "r²SCAN", "program": "dft", "known_error": "On alloys and other crystals with few anions or none in our tests, it missed measured formation enthalpies by 0.05 eV per atom and volumes by 1.5% on average. Its competing phases and elements may have used any of our builds. Put on one zero, their energies agreed within 0.13 meV per atom in nine of ten, but about one magnetic run in fifty ended in another state."}, "notes": ["A learned potential took the relaxation's first steps, and DFT finished it. No distortion of lower symmetry was looked for, except any that an order of spins or orbitals brings, so the crystal may be unstable against one.", "The values with spin–orbit coupling rest on a further run, with no atom moved. All the others leave it out.", "The hull is built from a list of measured and predicted phases of these elements, in the same method. Most of those were relaxed by a learned potential and then loosely by DFT, which in a few left the potential's cell as it was.", "In our tests the cohesive energies of 22 transition metals missed by 0.4 eV per atom on average, and a compound carries its elements' errors in proportion.", "The states at the Fermi level are averaged over about 0.1 eV.", "A label such as Ga1 counts that element's sites, in the structure's order.", "Our list of phases has no other structure of this formula, so none was compared."], "values": {"formation_energy_eV_per_atom": -0.881, "energy_above_hull_meV_per_atom": 3, "cohesive_energy_eV_per_atom": 4.84, "band_gap_eV": 0.0, "states_at_fermi_level_per_eV_per_atom": 0.24, "unenhanced_sommerfeld_coefficient_mJ_per_K2_per_mol_of_atoms": 0.56, "density_g_per_cm3": 7.53, "volume_Å3_per_atom": 18.86, "magnetic_order": "none", "formation_energy_with_spin_orbit_eV_per_atom": -0.879, "band_gap_with_spin_orbit_eV": 0.0, "states_at_fermi_level_with_spin_orbit_per_eV_per_atom": 0.24, "dimensions_of_bonding": 3, "is_polar": true, "nearest_neighbours_Å": {"Ir–Ga": 2.6, "Ga–Ge": 2.66, "Sc–Ir": 2.71, "Y–Ir": 2.88}, "neighbours": {"Y": "1 Ir at 2.88 Å, 4 Ge (2 at 2.95 and 2 at 2.98 Å), 6 Ga (2 at 3.18, 2 at 3.20 and 2 at 3.26 Å), 2 Sc at 3.55 and 3.61 Å and 2 Y at 3.62 Å", "Sc": "1 Ir at 2.71 Å, 4 Ge at 2.88 Å, 6 Ga (4 at 3.18 and 2 at 3.27 Å) and 4 Y (2 at 3.55 and 2 at 3.61 Å)", "Ir": "6 Ga (4 at 2.60 and 2 at 2.67 Å), 1 Sc at 2.71 Å and 2 Y at 2.88 Å", "Ga1": "2 Ge at 2.66 Å, 2 Ir at 2.67 Å, 2 Ga at 2.78 Å, 4 Y at 3.20 Å and 2 Sc at 3.27 Å", "Ga2": "2 Ir at 2.60 Å, 2 Ge at 2.68 and 2.76 Å, 2 Ga at 2.76 and 2.78 Å, 4 Y (2 at 3.18 and 2 at 3.26 Å) and 2 Sc at 3.18 Å", "Ge": "3 Ga (1 at 2.66, 1 at 2.68 and 1 at 2.76 Å), 2 Sc at 2.88 Å and 4 Y (2 at 2.95 and 2 at 2.98 Å)"}, "shortest_distances_of_other_pairs_Å": {"Ge–Ge": 3.77}, "lowest_mixture_of_other_formulas": [{"formula": "Y3IrGa3Ge2", "space_group": "P-62m", "share_of_atoms": 0.667, "formation_energy_eV_per_atom": -0.901, "structure_is_from": "Alexandria"}, {"formula": "Sc3IrGa3Ge2", "space_group": "P-62m", "share_of_atoms": 0.333, "formation_energy_eV_per_atom": -0.851, "structure_is_from": "Alexandria"}], "energy_above_that_mixture_meV_per_atom": 3}, "structure": {"cell": {"a": 4.154, "b": 11.795, "c": 6.929}, "sites": [["Y", "4d", 0, 0.2061, 0], ["Sc", "2a", 0, 0, 0.3861], ["Ir", "2a", 0, 0, 0.7776], ["Ga", "2b", 0.5, 0, 0.0209], ["Ga", "4e", 0.5, 0.1168, 0.6716], ["Ge", "4e", 0.5, 0.1599, 0.292]], "relaxed_in": "r²SCAN", "before_relaxation": {"source": "a calculated one from the Open Quantum Materials Database", "space_group": "Amm2", "cell": {"a": 4.164, "b": 11.871, "c": 6.967}, "sites": [["Y", "4d", 0, 0.2062, 0], ["Sc", "2a", 0, 0, 0.3854], ["Ir", "2a", 0, 0, 0.7779], ["Ga", "2b", 0.5, 0, 0.0234], ["Ga", "4e", 0.5, 0.1173, 0.6712], ["Ge", "4e", 0.5, 0.1605, 0.2924]]}}, "notes_on_the_results": {"notes": ["The formation energy is relative to hcp Y (ferromagnetic in r²SCAN, unlike the real metal; the moments lower that metal by about 40 meV per Y atom), hcp Sc (ferromagnetic in r²SCAN, unlike the real metal; the moments lower that metal by about 40 meV per Sc atom), fcc Ir, α-Ga and diamond Ge.", "No lower state came from starting with parallel or opposed spins."]}, "run_times": {"relaxation_and_ground_state": ["The learned potential PET-MAD, first guess at the structure, which DFT may not use (9 atoms): 16 s on 4 vCPUs (Intel Xeon).", "r²SCAN single point, 9 runs (9 atoms): from 11 s (180 k-points, light settings) to 28 s (180 k-points, spin-polarised, light settings) on 4 vCPUs (AMD EPYC), summing to 2.7 min.", "r²SCAN single point, 5 runs (18 atoms, spin-polarised, light settings): from 16 s (90 k-points) to 33 s (144 k-points) on 16 vCPUs (AMD EPYC), summing to 1.8 min.", "r²SCAN relaxation (9 atoms, 224 k-points, 6 steps): 16 s on 16 vCPUs (AMD EPYC).", "r²SCAN single point with band energies (9 atoms, 288 k-points, bands at 233 k-points): 13 s on 16 vCPUs (AMD EPYC).", "r²SCAN single point with density of states (9 atoms, 147 k-points, 1,176-point k-mesh for the density of states): 16 s on 16 vCPUs (AMD EPYC).", "r²SCAN+SOC single point with density of states (9 atoms, 147 k-points, 1,176-point k-mesh for the density of states): 32 s on 16 vCPUs (AMD EPYC).", "Together these used 61 vCPU-minutes."]}}